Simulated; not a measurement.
{"formula": "K2CaCdAs2", "space_group": "P-4m2", "property": "Bader charges", "method": {"name": "r²SCAN+rVV10, with Bader's analysis of the density", "program": "our DFT code", "known_error": "In our tests on over 100 crystals, our DFT code's and VASP's mean charges of an element differed by 0.01 e in the median, and by about 0.3 e at most, in perchlorates, where our DFT code's match a calculation with all the electrons."}, "notes": ["A Bader charge is not an oxidation state: in a salt it's usually smaller, and in an alloy it also counts how the atoms share the space.", "Our own script averages the atoms' charges, and gives any maximum of the density on a bond between two like atoms of a non-metal or metalloid to those atoms."], "caution": "The crystal's structure or ground state is in some doubt; see the notes after the results.", "structure": {"cell": {"a": 4.722, "c": 7.823}, "sites": [["K", "2g", 0, 0.5, 0.3606], ["Ca", "1a", 0, 0, 0], ["Cd", "1b", 0.5, 0.5, 0], ["As", "2g", 0, 0.5, 0.7934]], "relaxed_in": "r²SCAN+rVV10", "starting_structure": "a calculated one from the Open Quantum Materials Database"}, "values": {"mean_charges_e": {"K": 0.76, "Ca": 1.35, "Cd": 0.22, "As": -1.54}, "mean_basin_volumes_Å3": {"K": 23.9, "Ca": 14.3, "Cd": 24.7, "As": 43.8}}, "ground_state": {"method": "r²SCAN+rVV10", "program": "our DFT code", "energy_above_hull_meV_per_atom": 0, "magnetic_order": "none"}, "notes_on_the_results": {"notes": ["The remaining notes are on the crystal's structure and ground state.", "At its size, the gap in r²SCAN+rVV10 is typically 20 to 40% too narrow, by our tests, and can be under half the real one."]}, "run_times": {"this_property": ["Our DFT code, r²SCAN+rVV10 single point with Bader charges (6 atoms, 216 k-points): 26 s on 4 vCPUs (Intel Xeon)."]}}